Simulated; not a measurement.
{"series": "A free film of α (corundum, R-3c) Al2O3 with (01-12) faces, 8 layers of cations thick, bare", "what_changes": "the strain", "about": "These values are gathered from the members' own records, and the series may have further members that aren't given here. A pair of members is compared in the methods that have both. The methods disagree on it if two put it in opposite orders, each by more than any stated margin, and it's otherwise too close to tell if one is within that margin. Signs are counted likewise. A percentage is null where the mean size is within the margin. Agreement between methods doesn't show that they're right.", "quantities": [{"quantity": "the mean surface energy of its two faces, in J/m²", "methods_and_checks": ["Single points, in VASP unless another code is named, on r²SCAN+rVV10 structures that the learned potential PET-MAD searched, at 0 K with static nuclei. One-shot HSE06 is HSE06's energy and levels on r²SCAN+rVV10's orbitals, without self-consistency. r²SCAN+rVV10's bare surface energies, as means over Wulff shapes, against 17 measured on oxides, nearly all by calorimetry on powders: 28% off on average (our mark is 25%), and 7 are too large in size; the changes between them are 79% off (mark 50%), and 37 of 49 go the right way. This missed our marks. The measurements disagree too: monoclinic ZrO2 has 3.45 J/m² by its heat of solution (Radha et al., 2009), and 1.93 by that of adsorbing water (Drazin and Castro, 2015). r²SCAN+rVV10's shifts of the outer atoms, against 18 from diffraction on TiO2, Al2O3, MgO and ZnO: 64% off on average (our mark is 40%), and 12 are too large in size; 16 of 18 have the right sign. This missed our marks. A search with twice the effort, from another seed, found a lower form, by over 0.02 J/m², in 0 of 40 bare films that keep their phase. The largest gain was 0.00 J/m², or 0% of their mean surface energy. The records give the forms so found, but a film with no such start may have missed as much."], "members": [{"member": "at -2% biaxial strain", "r²SCAN+rVV10": 2.246, "r²SCAN": 2.006, "PBEsol": 1.882, "LDA": 2.083, "one-shot HSE06": 1.849}, {"member": "at its crystal's own lattice", "r²SCAN+rVV10": 2.188, "r²SCAN": 1.954, "PBEsol": 1.834, "LDA": 2.034, "one-shot HSE06": 1.802}, {"member": "at +2% biaxial strain", "r²SCAN+rVV10": 2.134, "r²SCAN": 1.907, "PBEsol": 1.792, "LDA": 1.988, "one-shot HSE06": 1.761}, {"member": "with its lattice free", "r²SCAN+rVV10": 2.183, "r²SCAN": 1.952, "PBEsol": 1.837, "LDA": 2.024, "one-shot HSE06": 1.799}], "agreement": {"margin": 0.02, "all methods": {"on_each_member's_sign": {"agree": 4, "disagree": 0}, "on_each_pair's_order": {"agree": 5, "disagree": 0, "too_close_to_tell": 1}}, "r²SCAN against r²SCAN+rVV10": {"on_each_member's_sign": {"agree": 4, "disagree": 0}, "on_each_pair's_order": {"agree": 5, "disagree": 0, "too_close_to_tell": 1}, "mean_difference": -0.233, "mean_absolute_difference_as_percent_of_the_mean_size": 10.7, "mean_absolute_difference_in_changes_between_members_as_percent_of_their_mean_size": 12.3}, "PBEsol against r²SCAN+rVV10": {"on_each_member's_sign": {"agree": 4, "disagree": 0}, "on_each_pair's_order": {"agree": 5, "disagree": 0, "too_close_to_tell": 1}, "mean_difference": -0.351, "mean_absolute_difference_as_percent_of_the_mean_size": 16.1, "mean_absolute_difference_in_changes_between_members_as_percent_of_their_mean_size": 21.7}, "LDA against r²SCAN+rVV10": {"on_each_member's_sign": {"agree": 4, "disagree": 0}, "on_each_pair's_order": {"agree": 5, "disagree": 0, "too_close_to_tell": 1}, "mean_difference": -0.155, "mean_absolute_difference_as_percent_of_the_mean_size": 7.1, "mean_absolute_difference_in_changes_between_members_as_percent_of_their_mean_size": 16.4}, "one-shot HSE06 against r²SCAN+rVV10": {"on_each_member's_sign": {"agree": 4, "disagree": 0}, "on_each_pair's_order": {"agree": 5, "disagree": 0, "too_close_to_tell": 1}, "mean_difference": -0.385, "mean_absolute_difference_as_percent_of_the_mean_size": 17.6, "mean_absolute_difference_in_changes_between_members_as_percent_of_their_mean_size": 21.7}}}, {"quantity": "the film's energy over the compound's usual crystal, in meV per cation", "methods_and_checks": ["Single points, in VASP unless another code is named, on r²SCAN+rVV10 structures that the learned potential PET-MAD searched, at 0 K with static nuclei. One-shot HSE06 is HSE06's energy and levels on r²SCAN+rVV10's orbitals, without self-consistency. r²SCAN+rVV10's bare surface energies, as means over Wulff shapes, against 17 measured on oxides, nearly all by calorimetry on powders: 28% off on average (our mark is 25%), and 7 are too large in size; the changes between them are 79% off (mark 50%), and 37 of 49 go the right way. This missed our marks. The measurements disagree too: monoclinic ZrO2 has 3.45 J/m² by its heat of solution (Radha et al., 2009), and 1.93 by that of adsorbing water (Drazin and Castro, 2015). r²SCAN+rVV10's shifts of the outer atoms, against 18 from diffraction on TiO2, Al2O3, MgO and ZnO: 64% off on average (our mark is 40%), and 12 are too large in size; 16 of 18 have the right sign. This missed our marks. A search with twice the effort, from another seed, found a lower form, by over 0.02 J/m², in 0 of 40 bare films that keep their phase. The largest gain was 0.00 J/m², or 0% of their mean surface energy. The records give the forms so found, but a film with no such start may have missed as much."], "members": [{"member": "at -2% biaxial strain", "r²SCAN+rVV10": 436.2, "r²SCAN": 396.1, "PBEsol": 381.1, "LDA": 398.7, "one-shot HSE06": 366.2}, {"member": "at its crystal's own lattice", "r²SCAN+rVV10": 414.9, "r²SCAN": 370.5, "PBEsol": 347.9, "LDA": 385.7, "one-shot HSE06": 341.7}, {"member": "at +2% biaxial strain", "r²SCAN+rVV10": 446.1, "r²SCAN": 397.5, "PBEsol": 365.2, "LDA": 423.0, "one-shot HSE06": 369.1}, {"member": "with its lattice free", "r²SCAN+rVV10": 414.1, "r²SCAN": 370.2, "PBEsol": 348.4, "LDA": 383.9, "one-shot HSE06": 341.2}], "agreement": {"margin": 3.0, "all methods": {"on_each_member's_sign": {"agree": 4, "disagree": 0}, "on_each_pair's_order": {"agree": 4, "disagree": 1, "too_close_to_tell": 1}}, "r²SCAN against r²SCAN+rVV10": {"on_each_member's_sign": {"agree": 4, "disagree": 0}, "on_each_pair's_order": {"agree": 4, "disagree": 0, "too_close_to_tell": 2}, "mean_difference": -44.2, "mean_absolute_difference_as_percent_of_the_mean_size": 10.3, "mean_absolute_difference_in_changes_between_members_as_percent_of_their_mean_size": 22.2}, "PBEsol against r²SCAN+rVV10": {"on_each_member's_sign": {"agree": 4, "disagree": 0}, "on_each_pair's_order": {"agree": 4, "disagree": 1, "too_close_to_tell": 1}, "mean_difference": -67.2, "mean_absolute_difference_as_percent_of_the_mean_size": 15.7, "mean_absolute_difference_in_changes_between_members_as_percent_of_their_mean_size": 67.1}, "LDA against r²SCAN+rVV10": {"on_each_member's_sign": {"agree": 4, "disagree": 0}, "on_each_pair's_order": {"agree": 5, "disagree": 0, "too_close_to_tell": 1}, "mean_difference": -30.0, "mean_absolute_difference_as_percent_of_the_mean_size": 7.0, "mean_absolute_difference_in_changes_between_members_as_percent_of_their_mean_size": 37.7}, "one-shot HSE06 against r²SCAN+rVV10": {"on_each_member's_sign": {"agree": 4, "disagree": 0}, "on_each_pair's_order": {"agree": 4, "disagree": 0, "too_close_to_tell": 2}, "mean_difference": -73.3, "mean_absolute_difference_as_percent_of_the_mean_size": 17.1, "mean_absolute_difference_in_changes_between_members_as_percent_of_their_mean_size": 18.2}}}, {"quantity": "the film's gap, in eV", "methods_and_checks": ["Single points, in VASP unless another code is named, on r²SCAN+rVV10 structures that the learned potential PET-MAD searched, at 0 K with static nuclei. One-shot HSE06 is HSE06's energy and levels on r²SCAN+rVV10's orbitals, without self-consistency. The crystals' ionisation energies in HSE06, one-shot or self-consistent, against 9 from photoemission on oxides and GaN: 7% off on average (our mark is 10%), and 3 are too large in size; the changes between them are 71% off (mark 50%), and 24 of 27 go the right way. This missed our marks. A search with twice the effort, from another seed, found a lower form, by over 0.02 J/m², in 0 of 40 bare films that keep their phase. The largest gain was 0.00 J/m², or 0% of their mean surface energy. The records give the forms so found, but a film with no such start may have missed as much. One-shot gaps are wider than self-consistent ones by 10% in TiO2, 32% in CeO2, and within 5% of them in our other compounds that had both."], "members": [{"member": "at -2% biaxial strain", "r²SCAN+rVV10": 4.87, "one-shot HSE06": 5.9}, {"member": "at its crystal's own lattice", "r²SCAN+rVV10": 4.84, "one-shot HSE06": 5.85}, {"member": "at +2% biaxial strain", "r²SCAN+rVV10": 4.77, "one-shot HSE06": 5.76}, {"member": "with its lattice free", "r²SCAN+rVV10": 4.84, "one-shot HSE06": 5.86}], "agreement": {"margin": 0.05, "one-shot HSE06 against r²SCAN+rVV10": {"on_each_member's_sign": {"agree": 4, "disagree": 0}, "on_each_pair's_order": {"agree": 3, "disagree": 0, "too_close_to_tell": 3}, "mean_difference": 1.01, "mean_absolute_difference_as_percent_of_the_mean_size": 21.0, "mean_absolute_difference_in_changes_between_members_as_percent_of_their_mean_size": 43.3}}}, {"quantity": "the crystal's ionisation energy through the film's faces, as their mean, in eV", "methods_and_checks": ["Single points, in VASP unless another code is named, on r²SCAN+rVV10 structures that the learned potential PET-MAD searched, at 0 K with static nuclei. One-shot HSE06 is HSE06's energy and levels on r²SCAN+rVV10's orbitals, without self-consistency. The crystals' ionisation energies in HSE06, one-shot or self-consistent, against 9 from photoemission on oxides and GaN: 7% off on average (our mark is 10%), and 3 are too large in size; the changes between them are 71% off (mark 50%), and 24 of 27 go the right way. This missed our marks. A search with twice the effort, from another seed, found a lower form, by over 0.02 J/m², in 0 of 40 bare films that keep their phase. The largest gain was 0.00 J/m², or 0% of their mean surface energy. The records give the forms so found, but a film with no such start may have missed as much. One-shot gaps are wider than self-consistent ones by 10% in TiO2, 32% in CeO2, and within 5% of them in our other compounds that had both."], "members": [{"member": "at -2% biaxial strain", "r²SCAN+rVV10": 7.27, "one-shot HSE06": 8.09}, {"member": "at its crystal's own lattice", "r²SCAN+rVV10": 7.29, "one-shot HSE06": 8.1}, {"member": "at +2% biaxial strain", "r²SCAN+rVV10": 7.22, "one-shot HSE06": 8.03}, {"member": "with its lattice free", "r²SCAN+rVV10": 7.28, "one-shot HSE06": 8.09}], "agreement": {"margin": 0.05, "one-shot HSE06 against r²SCAN+rVV10": {"on_each_member's_sign": {"agree": 4, "disagree": 0}, "on_each_pair's_order": {"agree": 2, "disagree": 0, "too_close_to_tell": 4}, "mean_difference": 0.812, "mean_absolute_difference_as_percent_of_the_mean_size": 11.2, "mean_absolute_difference_in_changes_between_members_as_percent_of_their_mean_size": null}}}, {"quantity": "the mean surface stress, in N/m", "methods_and_checks": ["Single points, in VASP unless another code is named, on r²SCAN+rVV10 structures that the learned potential PET-MAD searched, at 0 K with static nuclei. One-shot HSE06 is HSE06's energy and levels on r²SCAN+rVV10's orbitals, without self-consistency. It hasn't been checked against measurements. A search with twice the effort, from another seed, found a lower form, by over 0.02 J/m², in 0 of 40 bare films that keep their phase. The largest gain was 0.00 J/m², or 0% of their mean surface energy. The records give the forms so found, but a film with no such start may have missed as much."], "members": [{"member": "at -2% biaxial strain", "r²SCAN+rVV10": 0.71}, {"member": "at its crystal's own lattice", "r²SCAN+rVV10": 0.8}, {"member": "at +2% biaxial strain", "r²SCAN+rVV10": 0.84}]}]}